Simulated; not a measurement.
{"fragment": "CH3CHOH", "formula": "C2H5O", "covered_by": "Cl*, 8 in the cell, or 7.8 a nm²", "face": "Ir(111)", "about": "Part of a network of reactions for the thermal atomic layer deposition of Ir on itself. The slab was cut from the crystal at rev-vdW-DF2's lattice (a = 3.859 Å), and is 11.1 Å thick, with its lowest 67% of atoms held. In rev-vdW-DF2's tests of this slab with Cl, CO and an adatom, a finer k-mesh than the energies' moved an energy of adsorption by up to 0.02 eV (1.0%), a wider cell (where the site was the same) by 0.05 eV (2.3%), and more held layers by 0.06 eV (2.9%), where the percentages are of those energies' mean size.", "method": "Plane-wave PAW DFT in our DFT code. rev-vdW-DF2 made the structures and vibrations, from starts that learned potentials proposed, and r²SCAN+rVV10, optB88-vdW and RPBE are single points on those structures. optB88-vdW is close kin to rev-vdW-DF2, so their agreement shows little. RPBE has no dispersion, so it binds large fragments too weakly, to the slab and to each other. A star marks what is adsorbed. Energies are electronic, with no zero-point energy unless they say so. PET-MAD ran with D3 dispersion. The slab is Ir96, with its lowest 64 atoms held, in a cell of 1.03 nm² by 30 Å, with a dipole correction. Its k-mesh is 2×2 shifted for structures and 3×3 shifted for energies, which are extrapolated from a Gaussian smearing of 0.2 eV. Each energy had a search for lower electronic states. rev-vdW-DF2's also tested for a magnet, and the other methods have spin only where it found one. In a bond or a structure the slab's atoms are marked (s) and the layer's (l), and z is from the slab's highest atom under the layer alone. Atoms count as bonded within 1.22 times the sum of their covalent radii plus 0.1 Å, and hollows of different stacking aren't told apart. Wavenumbers are with the slab held still, so by the reduced mass the stretch of a bond to one of its atoms is too low, by up to about half where that atom is much the lighter. The layer is held still too, so the stretch of a heavy atom's bond to one of its light atoms can be several times too low. The layer's copies are spectators, and whatever the equation names is added to them. Every structure has that same count, which stay whole on the slab but are arranged anew, and its energy is taken against the layer alone, as its own search arranged it, which needn't be the lowest way. What is added can squeeze the spectators into the rest of a small cell, which can cost more than on a wide face at this coverage. Only a metal atom that is added, bare or in a complex, may bond to spectators, and not if one of its ligands is their like. Any other bond to one counts as another species, and so as another step. Whether such a layer would form, or last at a process's temperature, isn't tested here.", "the_layer_alone_in_rev-vdW-DF2": {"copies_by_their_bonds": {"Cl to 1 Ir": 4, "Cl to 3 Ir": 4}}, "known_errors": ["Against 9 binding energies of H, O and small molecules on Ru, Rh and Ir, derived from measurements, the mean absolute error was 0.33 eV (29% of the mean size) in rev-vdW-DF2, 0.49 (43%) in r²SCAN+rVV10, 0.33 (29%) in optB88-vdW and 0.29 (25%) in RPBE. In rev-vdW-DF2, all of them were too strong. RPBE's error is mostly that of NH₃ and two alkanes, which it binds too weakly or not at all. In rev-vdW-DF2, 7 differences between them of over 0.2 eV (0.61 on average) were 25% off, and 100% had the right sign. So rev-vdW-DF2 missed our pass mark (0.2 eV and 25%, with differences under 50% off and 85% right in sign). Trends between faces are barely tested. No measured case had a halogen, a precursor or a large ligand, or was on Mo or a compound.", "That check is of clean faces. Among spectators only two values were checked, water's binding among O on Ru and CO's barrier to burning among O on Rh (with 0.44 of a layer, against the measured 0.5), and the mean absolute error was 0.18 eV (20% of the mean size) in rev-vdW-DF2, 0.33 (37%) in r²SCAN+rVV10, 0.18 (21%) in optB88-vdW and 0.27 (30%) in RPBE. These are too few for a pass.", "A lower arrangement may exist. A fragment that is no step's reactant has seldom had such a start.", "Of 161 random states and tops on covered faces, a search twice as long from another seed found one lower by over 0.1 eV for 29 (18%), by 1.12 eV at most, and only a higher one for 25. It found one for 1 of the 2 that had none.", "In 14 random cases with no spin in the narrower cells, VASP's r²SCAN+rVV10 gave the saddles' heights over their two ends within 0.008 eV of this program's on average (1.0% of their mean size), and 0.04 eV at worst."], "search": "The learned potential PET-MAD relaxed 72 starts, and then 32 changes to the lowest. Some were set aside, as it bonded to a spectator (6 starts); a spectator rose out of contact with the slab (1 start). Another learned potential relaxed the lowest again. DFT relaxed 5 of the proposed structures.", "reaction": "2 CH4(g) + H2O(g) → CH3CHOH* + 2.5 H2(g)", "its_energy_eV": {"covered": {"rev-vdW-DF2": 1.89, "r²SCAN+rVV10": 2.0, "optB88-vdW": 1.82, "RPBE": 3.63, "range": "1.81 eV, 78% of their mean size (0.18 eV without RPBE)", "signs": "agree"}, "clean": {"rev-vdW-DF2": 1.14, "r²SCAN+rVV10": 1.11, "optB88-vdW": 1.12, "RPBE": 2.34}}, "rise_from_the_clean_face_eV": {"rev-vdW-DF2": 0.76, "r²SCAN+rVV10": 0.89, "optB88-vdW": 0.71, "RPBE": 1.29, "range": "0.58 eV, 64% of their mean size (0.18 eV without RPBE)", "signs": "agree"}, "in_rev-vdW-DF2": {"bonded": "C to 1 Ir; O to 1 Ir", "bonded_on_the_clean_face": "C to 1 Ir; O to 1 Ir", "bonds_to_the_slab_Å": {"C5–Ir(s)": [2.13], "O7–Ir(s)": [2.14]}, "own_bonds_Å": {"C1–H2": 1.1, "C1–H3": 1.09, "C1–H4": 1.11, "C1–C5": 1.51, "C5–H6": 1.1, "C5–O7": 1.48, "O7–H8": 1.01}, "bader_charge_e": 0.02, "bader_charges_e": {"C1": 0.01, "H2": 0.03, "H3": 0.06, "H4": 0.02, "C5": 0.27, "H6": 0.06, "O7": -0.99, "H8": 0.58}, "work_function_eV": {"the_layer_alone": 6.01, "with_it": 5.71}, "wavenumbers_cm-1": "135 193 228 258 266 363 463 531 746 833 928 992 1037 1137 1237 1301 1348 1408 1423 2912 2937 2959 2982 3063", "to_the_nearest_spectators_Å": ["H8–Cl(l) 1.98", "H3–Cl(l) 2.48", "H2–Cl(l) 2.67"], "structure_Å": "C1 0.00 0.00 2.99; H2 -1.01 -0.18 2.60; H3 0.49 -0.97 3.13; H4 -0.09 0.49 3.98; C5 0.82 0.88 2.08; H6 1.83 1.07 2.49; O7 0.18 2.20 2.00; H8 -0.76 2.16 2.37; Ir(s) 1.17 0.30 0.06; Ir(s) -0.14 2.60 -0.08; Cl(l) -2.74 2.14 2.31; Cl(l) 2.64 -1.88 2.32; Cl(l) -2.87 -2.08 2.32"}, "run_times": ["a search for a fragment's layers with the learned potential PET-MAD (112 atoms): 2,053 s on 16 vCPUs (AMD EPYC).", "anneals by molecular dynamics, and relaxations with a learned potential, and not DFT (104 atoms): 101 s on one shared H100.", "relaxations with a learned potential, and not DFT, 2 runs (104 to 112 atoms): 1 s each on one shared H100.", "rev-vdW-DF2 relaxation of a slab in our DFT code, 10 runs (104 to 112 atoms): 65 to 394 s each on 16 vCPUs (AMD EPYC).", "rev-vdW-DF2 single point on a slab in our DFT code, with a search for lower electronic states, 4 runs (104 to 112 atoms): 75 to 1,477 s each on 16 vCPUs (AMD EPYC, Intel Xeon).", "a search for a fragment's poses with the learned potential PET-MAD (104 atoms): 730 s on 16 vCPUs (AMD EPYC).", "a search for a fragment's poses among spectators with the learned potential PET-MAD (112 atoms): 572 s on 16 vCPUs (AMD EPYC).", "r²SCAN+rVV10 single point on a slab in our DFT code, with a search for lower electronic states, 2 runs (104 to 112 atoms): 359 to 444 s each on 16 vCPUs (AMD EPYC, Intel Xeon).", "optB88-vdW single point on a slab in our DFT code, with a search for lower electronic states, 2 runs (104 to 112 atoms): 101 to 196 s each on 16 vCPUs (AMD EPYC, Intel Xeon).", "RPBE single point on a slab in our DFT code, with a search for lower electronic states, 2 runs (104 to 112 atoms): 64 to 187 s each on 16 vCPUs (AMD EPYC, Intel Xeon).", "rev-vdW-DF2 force constants of an adsorbate by finite differences in our DFT code, 2 runs (112 atoms): 651 to 1,264 s each on 16 vCPUs (AMD EPYC, Intel Xeon)."]}